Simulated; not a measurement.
{"formula": "BaGaSnH", "space_group": "P3m1", "property": "point defect", "of": {"defect": "interstitial Sn"}, "method": {"name": "r²SCAN supercell at one k-point, searched from several starting structures in PBEsol, corrected for its size, and set against HSE06's band edges", "program": "VASP 6.6.1, with our DFT code for the band edges and the permittivity, and pydefect 0.10.1 for the correction"}, "notes": ["Charges from +4 to −2 were calculated, in a supercell of 48 atoms whose images lie 10.6 Å apart. There, at one mean-value k-point, away from Γ, VASP relaxed 40 defect structures with PBEsol, and then, with r²SCAN, the best at each charge that the defect held. A relaxation stops, often at its first step in the second functional, once it is predicted to gain under 4 meV more in the first or 8 meV in the second, and that gain is counted. One that runs out of steps may have up to 50 meV left. The size correction (after Kumagai and Oba) uses a static permittivity of 16 to 22 by axis. Across a direct gap of only 0.55 eV that permittivity may be too large, and so the correction too small.", "The remaining notes are on the crystal's structure and ground state.", "With spin–orbit coupling a gap in r²SCAN is usually too narrow, so it needn't be nearer the real one than the gap without."], "caution": "Some of these results are doubtful; see the notes after them.", "structure": {"cell": {"a": 4.561, "c": 5.387}, "sites": [["Ba", "1a", 0, 0, 0], ["Ga", "1b", "1/3", "2/3", 0.4172], ["Sn", "1c", "2/3", "1/3", 0.5419], ["H", "1b", "1/3", "2/3", 0.0985]], "relaxed_in": "r²SCAN", "starting_structure": "a calculated one from the Materials Project"}, "values": {"host_band_gap_eV": 0.82, "stable_charges": null, "transition_levels": [{"charges": "+2/+1", "above_valence_band_eV": null, "below_conduction_band_eV": null}, {"charges": "+1/0", "above_valence_band_eV": null, "below_conduction_band_eV": null}], "formation_energy_with_fermi_level_at_valence_band_top_eV": {"+2": 2.9, "+1": 3.71, "0": 4.53}, "formation_energy_with_fermi_level_in_mid_gap_eV": 3.72, "growth_for_these_energies": {"chemical_potentials_from_elements_at_0_K_eV": {"Sn": -0.36}, "in_equilibrium_with": ["solid BaSn₂ from the Materials Project", "solid BaGa₄ from the Materials Project", "solid BaGaSn (structure by analogy)"]}, "opposite_growth": {"chemical_potentials_from_elements_at_0_K_eV": {"Sn": -0.46}, "in_equilibrium_with": ["solid BaGa₄ from the Materials Project", "solid BaGaSn (structure by analogy)", "solid BaSn from the Materials Project"], "adds_to_formation_energy_eV": 0.09}}, "ground_state": {"method": "r²SCAN", "program": "our DFT code", "energy_above_hull_meV_per_atom": 0, "magnetic_order": "none"}, "notes_on_the_results": {"notes": ["Aligned by the mean electrostatic potential, HSE06's valence-band top lies 0.12 eV below r²SCAN's, and its conduction-band bottom 0.20 eV above r²SCAN's, whose gap is 0.50 eV with the supercell's settings. These values leave out spin–orbit coupling, which narrows the ground state's gap by 0.13 eV. Unless it is said below, a deep level stays put while those edges move, so its depth changes by that edge's shift.", "The level (+2/+1) is shallow: no deeper state of its electron was found by a search that began in PBEsol, and a hydrogen-like model with a calculated band mass of 0.074 free-electron masses binds it by roughly 0.01 eV. The level (+1/0) is shallow: no deeper state of its electron was found by a search that began in PBEsol, and a hydrogen-like model with a calculated band mass of 0.074 free-electron masses binds it by under 0.01 eV.", "At a charge of +2, it has 1 Ga at 2.69 Å, 3 Sn at 3.01 to 3.06 Å and 3 Ba at 3.22 to 3.25 Å, and one H atom has moved 3.0 Å away from it. At a charge of +4, it has 1 Ga at 2.72 Å, 3 Sn at 2.97 to 3.02 Å and 3 Ba at 3.19 to 3.22 Å, and one H atom has moved 3.0 Å away from it.", "At a charge of 0 it or the atoms near it can rearrange, but the best such structure that was found misses being stable by 0.00 eV where it comes nearest: it has 1 H at 1.83 Å, and one H atom has moved 1.2 Å away from it.", "By these energies the crystal can't form from H₂ at 1000 K and 1 bar (−0.71 eV for H), so the growth that needs the least of that gas is taken, whether or not it is the best. From its element at 0 K, whatever else that would form, it costs 0.36 eV less.", "At a charge of +4, but for the move of the valence-band top to HSE06's, holes are bound hardly more deeply than in the perfect crystal, if at all, and may lie on the host. So that charge isn't counted. A separate search, for the crystal's doping limits, found this defect lower, with a formation energy at the valence-band top of 5.13 eV at a charge of −1. So which charges are stable isn't settled, nor is any level or energy that this undercuts. Whether a charge more positive than +2 is stable isn't known, since that turns on an energy that this method can't give.", "These numbers aren't settled, and are only for information. The charges that came out stable are +4, +2, +1 and 0. With the Fermi level at the valence-band top, the formation energy came out at 2.77 eV at a charge of +4, 2.86 eV at +3, 5.73 eV at −1 and 6.52 eV at −2. Counted from the valence-band top, the runs put the level (+4/+2) at 0.07 eV, the level (+2/+1) at 0.81 eV and the level (+1/0) at 0.82 eV.", "Only its likeliest places were calculated, so a lower one may have been missed. At a charge of +2 and +4 it has pushed one H so far that it may have taken that atom's site, and left that atom as the interstitial. The two may then cost less apart. Only the nearest neighbours are listed, so longer bonds may be left out.", "The remaining notes are on the crystal's structure and ground state.", "At its size, the gap in r²SCAN is typically 20 to 40% too narrow, by our tests, and can be under half the real one."], "on_the_method": {"known_error": "This sort of defect wasn't checked systematically, but donors' levels deeper than 0.1 eV were 0.4 eV from measured ones on average, and anion vacancies' 0.6 eV; formation energies were 0.5 eV off for Schottky and Frenkel pairs, nearly all in halides, and a like calculation of neutral oxygen vacancies was 0.8 eV off."}}, "run_times": {"this_property": ["Our DFT code, r²SCAN single point (4 atoms, 5×5×5 k-mesh): 6 s on 4 vCPUs (Intel Xeon).", "Our DFT code, HSE06 single point (4 atoms, 144 k-points): 18 s on 16 vCPUs (Intel Xeon).", "Our DFT code, r²SCAN single point with band energies (4 atoms, 243 k-points, bands at 4 k-points): 8 s on 4 vCPUs (Intel Xeon).", "Our DFT code, r²SCAN DFPT Γ-point phonons, permittivity and Born charges with their ground state (4 atoms, 448 k-points, 1,183-point k-mesh for the density and further k-points of its own for the field's response): 34 s on 16 vCPUs (AMD EPYC).", "pydefect, finite-size charge corrections, 37 runs: 2 to 4 s each on 4 vCPUs (Intel Xeon), summing to 86 s.", "Its runs, timed or not, include those on the perfect crystal, and any on an element, but not those behind its hull of competing phases."]}}